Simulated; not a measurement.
{"property": "XPS core-level shifts at a defect", "host": "rutile GeO₂", "formula": "GeO2", "space_group": "P4_2/mnm", "defect": "F on a site of O next to Sb on a site of Ge", "symbol": "F_O–Sb_Ge(0)", "charge": 0, "series": ["Core-level shifts of F in rutile GeO₂", "Core-level shifts of Sb in rutile GeO₂", "Core-level shifts of the host's atoms around a guest on a site of O next to Sb on a site of Ge in rutile GeO₂"], "method": "Every value is calculated by DFT, and not measured, in the plane-wave PAW program VASP 6.6.1. The cell has 144 sites, on a lattice from r²SCAN in our DFT code, with one mean-value k-point, a cutoff of 410 eV, a finer grid for the density than usual and the PAW files F, Ge_d_GW, O and Sb_d_GW. The start is the lowest state of this charge in an earlier search of many sites, shapes and spins, in r²SCAN and HSE06. Its relaxation is in the meta-GGA r²SCAN, as a closed shell. That state's bonds, charges and core levels are used to choose at most three atoms, within 5.5 Å of the defect. On that structure, r²SCAN, the screened hybrid HSE06 and the GGA PBEsol give each one's binding energy as the difference of two total energies (ΔSCF), without and with a whole core hole. Its electron leaves the cell, the valence electrons relax, and the atoms and the other core electrons are held. The hole has no spin, and there is no spin–orbit coupling. Such an energy holds a constant of the PAW file, so only its shift is given, from a reference in the same supercell. Our own code aligns each cell with the perfect one by its far atoms' core levels, and takes out the potential of a charged defect's images, as Kumagai and Oba's point charges (Phys. Rev. B 89, 195205) in the crystal's calculated static permittivity. Bader charges are from critic2, with the smooth valence density summed in the whole density's basins, so they can differ from all-electron ones. The warm-ups start from neutral atoms' density, which in a charged cell draws a harmless warning from VASP's mixer (BRMIX).", "definitions": "A positive shift is to a higher binding energy. It's that between two peaks of one sample, with one Fermi level, in the limit of few defects. A defect that moves the Fermi level also moves all the peaks together, which isn't counted. A charged defect's own potential is counted, with no screening by free carriers or by a nearby defect of the other sign. The initial-state part is from the Kohn–Sham core level in the ground state, and the screening part is the rest, which is negative where the electrons screen the hole better than at the reference. The final state is the one that an SCF with a closed shell reached, and there are no satellites, widths or intensities. Few atoms lie beside a dilute defect, so a shift doesn't show that its peak could be seen. A small v is a vacancy.", "lab_check": "This method missed its lab check, whose mark was a mean miss of 25%. On 36 shifts of a host's atom with one or two known bonds changed, r²SCAN's mean miss was 0.63 eV, or 56% of the measured shifts' mean size (59% in HSE06 and 52% in PBEsol). Of the 34 that were measured at 0.3 eV or more, it gave 33 the right sign and 1 almost no shift, but it gave the smaller shift of Si–H in silicon the wrong sign. All are lines of O, C, Si, Ge or As, so no metal's line was checked, and none was measured at a lone defect in a bulk crystal. They are of the same bond at a surface, at an interface or in a film, where its strain, screening and charge differ. Our shift was too large in 13 of the 14 where our defect was charged (mostly O–H), and too small in 15 of the 22 where it was neutral. On 6 shifts between two forms of a guest, mostly in heavily doped or implanted samples, r²SCAN's mean miss was 2.55 eV (89%), with every sign right. Most of that miss is from two shifts in SiO₂ between forms of opposite charge, which it made about 2.5 times too large.", "known_error": "In our tests in r²SCAN, a cell about twice as large moved 35 shifts at 16 charged defects by a mean 0.02 eV (1.5% of their mean size) and at most 0.08, and 12 shifts at 6 neutral ones by a mean 0.04 eV (6%) and at most 0.15, at a deep defect in silicon. A cutoff of 600 eV with harder PAW files for the light elements moved 20 shifts by a mean 0.01 eV (0.7%). Like atoms' core levels in the perfect cells differ by up to 0.04 eV, and mostly by under 0.01, so a shift of under 0.1 eV means little. Searching 61 defects again, with three times the random moves, found a lower state at 7 of their 183 stable charges (4%).", "lines": [{"line": "F 1s", "atom": "F1", "which": "the defect's own F", "neighbours_in_r²SCAN": "2 Ge at 1.88 to 1.95 Å, 1 Sb at 2.35 Å and 3 O at 2.37 to 2.43 Å", "Bader_charge_in_r²SCAN_e": -0.8, "against": "the line of F_O(+1) in the same crystal", "shift_eV": {"r²SCAN": -1.22, "HSE06": -1.28, "PBEsol": -1.04}, "agreement_between_methods": "The three methods agree on the sign. They span 0.24 eV, or 20% of their mean size.", "parts_in_r²SCAN_eV": {"initial_state": -1.19, "screening": -0.03}, "alignment_and_images_included_in_r²SCAN_eV": -0.14, "reference_sites_in_r²SCAN": [{"neighbours": "3 Ge at 2.01 to 2.07 Å and 1 O at 2.40 Å", "Bader_charge_e": -0.77}]}, {"line": "Sb 3d", "atom": "Sb2", "which": "the defect's own Sb", "neighbours_in_r²SCAN": "5 O at 2.02 to 2.16 Å and 1 F at 2.35 Å", "Bader_charge_in_r²SCAN_e": 2.23, "against": "the line of Sb_Ge(+1) in the same crystal", "shift_eV": {"r²SCAN": -2.42, "HSE06": -2.47, "PBEsol": -2.14}, "agreement_between_methods": "The three methods agree on the sign. They span 0.33 eV, or 14% of their mean size.", "parts_in_r²SCAN_eV": {"initial_state": -2.24, "screening": -0.18}, "alignment_and_images_included_in_r²SCAN_eV": -0.25, "reference_sites_in_r²SCAN": [{"neighbours": "6 O at 1.95 to 1.96 Å", "Bader_charge_e": 3.13}]}, {"line": "O 1s", "atom": "O6", "which": "the O whose bonds the defect changes most, or one of several such, which is on or near a site of its own, 2.1 Å from the nearest part of the defect", "neighbours_in_r²SCAN": "2 Ge at 1.82 to 1.86 Å and 1 Sb at 2.05 Å", "Bader_charge_in_r²SCAN_e": -1.32, "against": "the line of O in the perfect crystal", "shift_eV": {"r²SCAN": -0.67, "HSE06": -0.74, "PBEsol": -0.57}, "agreement_between_methods": "The three methods agree on the sign. They span 0.17 eV, or 26% of their mean size.", "parts_in_r²SCAN_eV": {"initial_state": -0.48, "screening": -0.19}, "alignment_and_images_included_in_r²SCAN_eV": 0.13, "reference_sites_in_r²SCAN": [{"neighbours": "3 Ge at 1.88 to 1.91 Å", "Bader_charge_e": -1.29}]}], "structure_in_r²SCAN": {"shape": "One F lies 0.55 Å from a 3-fold site of O, with 2 Ge at 1.88 to 1.95 Å, 1 Sb at 2.35 Å and 3 O at 2.37 to 2.43 Å. One Sb lies on a 6-fold site of Ge, with 5 O at 2.02 to 2.16 Å and 1 F at 2.35 Å. Those two atoms are 2.35 Å apart.", "largest_force_eV_per_Å": 0.02, "triplet_above_the_closed_shell_at_this_structure_and_k_point_eV": 1.43, "nearest_and_most_shifted_atoms": {"columns": "atom, x, y and z (Å from the defect's middle), Bader charge (e), and initial-state shift (eV; F 1s, Ge 2p, O 1s and Sb 3d) from its own site in the perfect crystal, or for one of the defect's own atoms from its reference", "rows": ["F1 0.447 -0.448 0.989 -0.80 -1.19", "Sb2 -0.447 0.448 -0.989 +2.23 -2.24", "Ge3 -0.651 0.652 2.054 +2.61 +0.20", "Ge4 1.782 -1.781 0.503 +2.59 +0.40", "O5 -1.405 1.406 -2.490 -1.30 +0.01", "O6 0.378 -0.377 -2.676 -1.32 -0.48", "O7 -2.067 -0.858 -0.984 -1.30 -0.25", "O8 0.859 2.069 -0.984 -1.30 -0.25", "O9 -1.456 1.457 0.631 -1.30 -0.33", "O10 0.862 -2.585 1.926 -1.28 +0.04", "O11 2.585 -0.861 1.926 -1.28 +0.04", "O12 0.276 -0.275 3.404 -1.29 +0.00", "O13 -1.908 -0.781 1.919 -1.29 +0.02", "O14 0.783 1.909 1.919 -1.29 +0.02", "O15 0.773 -2.452 -0.933 -1.29 +0.32", "O16 2.453 -0.772 -0.933 -1.29 +0.32", "O17 3.057 -3.056 0.463 -1.30 +0.40"]}, "references": {"F_O(+1)": "One F lies on a 3-fold site of O, with 3 Ge at 2.01 to 2.07 Å and 1 O at 2.40 Å.", "Sb_Ge(+1)": "One Sb lies on a 6-fold site of Ge, with 6 O at 1.95 to 1.96 Å."}, "primitive_cell_Å": ["0.0000 0.0000 2.8701", "4.4116 0.0000 0.0000", "0.0000 4.4116 0.0000"], "supercell_matrix": [[3, 0, 2], [-3, 2, 0], [-3, 0, 2]], "nearest_image_Å": 12.3}, "run_times": ["r²SCAN relaxation in VASP, with core levels and a triplet's single point, 3 runs (144 atoms): 639 to 1,644 s each on 16 vCPUs (AMD EPYC, Intel Xeon).", "r²SCAN relaxation of the perfect cell in VASP, with core levels (144 atoms): 446 s on 16 vCPUs (AMD EPYC).", "r²SCAN single point in VASP, and its Bader charges in critic2, 4 runs (144 atoms): 411 to 545 s each on 16 vCPUs (AMD EPYC, Intel Xeon).", "r²SCAN single points without a core hole and with each, in VASP, from a semilocal warm-up, 4 runs (144 atoms): 344 to 1,106 s each on 16 vCPUs (AMD EPYC, Intel Xeon).", "HSE06 single point without a core hole, in VASP, from a semilocal warm-up, 4 runs (144 atoms): 1,291 to 1,766 s each on 16 vCPUs (AMD EPYC, Intel Xeon).", "HSE06 single point with a core hole, in VASP, from a semilocal warm-up, 6 runs (144 atoms): 853 to 2,485 s each on 16 vCPUs (AMD EPYC, Intel Xeon).", "PBEsol single points without a core hole and with each, in VASP, from a semilocal warm-up, 4 runs (144 atoms): 307 to 884 s each on 16 vCPUs (AMD EPYC).", "PBEsol single point without a core hole, in VASP, from a semilocal warm-up (144 atoms): 263 s on 16 vCPUs (AMD EPYC)."]}